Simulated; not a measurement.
{"formula": "SnSbO2Br", "space_group": "Cmcm", "property": "electric field gradients and quadrupole couplings", "method": {"name": "r²SCAN", "program": "dft", "known_error": "In our tests on 74 crystals, 83 quadrupole couplings of various elements lay typically 10% from the measured ones, and within 25% four times in five, though small ones can be far off."}, "notes": ["The gradients are for atoms at rest. Vzz is the tensor's principal value of largest size. A coupling is the size of eQVzz/h, for the isotope's tabulated quadrupole moment Q (Stone, IAEA, INDC(NDS)-0833, 2021).", "Spin–orbit coupling is left out, which can move the gradients at and beside Sn and Sb. In our tests it moved some heavy elements' by next to nothing, and Bi's in Bi₂Se₃ by over half.", "The remaining notes are on the crystal's structure and ground state.", "The gap in r²SCAN is typically 20 to 30% too narrow, by our tests."], "caution": "Some of these results are doubtful; see the notes after them.", "structure": {"cell": {"a": 5.561, "b": 12.684, "c": 5.471}, "sites": [["Sn", "4c", 0, 0.1035, 0.25], ["Sb", "4c", 0, 0.4195, 0.25], ["O", "8e", 0.2678, 0, 0], ["Br", "4c", 0, 0.7558, 0.25]], "relaxed_in": "r²SCAN", "starting_structure": "a calculated one from the Alexandria database"}, "values": {"sites": {"Sn": {"Vzz_1e21_V_per_m2": -4.9, "asymmetry": 0.07}, "Sb": {"Vzz_1e21_V_per_m2": -24.1, "asymmetry": 0.14, "isotope": "121Sb", "quadrupole_coupling_size_MHz": 317, "highest_NQR_line_MHz": 94.7}, "O": {"Vzz_1e21_V_per_m2": -3.75, "asymmetry": 0.92, "isotope": "17O", "quadrupole_coupling_size_MHz": 2.32, "highest_NQR_line_MHz": 0.622}, "Br": {"Vzz_1e21_V_per_m2": 6.22, "asymmetry": 0.11, "Vzz_axis": "along b", "isotope": "79Br", "quadrupole_coupling_size_MHz": 46.4, "highest_NQR_line_MHz": 23.3}}}, "ground_state": {"method": "r²SCAN", "program": "dft", "energy_above_hull_meV_per_atom": 81, "magnetic_order": "none"}, "notes_on_the_results": {"notes": ["By Löwdin's projections, Br's p orbital along the axis of Vzz holds 1.81 electrons, and the two across it 1.83 each on average. These counts move charge from anions to cations, so they compare only between sites with like neighbours, and to about 0.03 electron. In our tests an imbalance of under 0.2 electron followed the gradient poorly.", "Where the asymmetry is near 1, Vzz's sign and axis say little."]}, "run_times": {"this_property": ["r²SCAN single point with electric field gradients (10 atoms, 200 k-points): 16 s on 4 vCPUs (Intel Xeon).", "r²SCAN single point (10 atoms, 200 k-points): 17 s on 4 vCPUs (Intel Xeon).", "Together these used 2.2 vCPU-minutes."]}}